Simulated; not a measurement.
{"material": "amorphous Mg₆₄Si₃₆ oxide", "family": "silicate, aluminate and oxynitride glasses", "design": {"Al": 0, "Mg": 64, "Sr": 0, "La": 0, "Y": 0, "Sc": 0, "Ta": 0, "Ti": 0, "nitrogen": 0}, "nominal_atomic_percent": {"Mg": 27.12, "Si": 15.25, "O": 57.63}, "method": "A learned potential (a NEP fitted to r²SCAN) cooled 16 melts of about 400 atoms from 3816 K at 7 K/ps in LAMMPS. Anions were kept from pairing in the melts, and any percentage of N in the name is of the anions. The densities and neighbours are the potential's, at 300 K, over the 16 that stayed amorphous. The mean coordination counts the anions around a cation, which lie within 2.7 Å of Mg and 2.1 Å of Si. The neighbours are counted in the same way. The rest are means over small cells, which the potential quenched faster. r²SCAN in the DFT code relaxed the atoms without spin, in a cell whose volume the potential had set, and HSE06 was run on the result. A gap lies between a cell's highest filled and lowest empty levels at Γ, so tail and defect states count. The formation energy is from the elements' crystals and O₂ and N₂ molecules, with no correction. The quench is many orders of magnitude faster than any real melt's, and the glass has no hydrogen or pores, so a deposited film may be denser or lighter. This composition may crystallise or unmix when it is really melted.", "check_against_measurements": {"summary": "This method's density was compared with 56 measurements on bulk silicate, aluminate and oxynitride glasses, of which 23 were new after the potential's last refit. It was 4% low on average and 11% low at worst, in the only glass with Ta, and a change between two glasses was off by 3.7% (root mean square). Only one glass had Ti, and every one with nitrogen also had Mg, Sr, Sc, Y or La. The number density is the same quantity over the known mean mass, so it has the same errors. No deposited film was compared, and nor was any gap, formation energy or coordination number.", "properties": {"density": {"bar": "met", "least_change_taken_as_resolved": "8%"}, "number density": {"bar": "met", "least_change_taken_as_resolved": "8%"}}}, "density_g_per_cm3": {"mean": 2.762, "standard_error": 0.008}, "atoms_per_nm3": {"mean": 82.757, "standard_error": 0.246}, "mean_coordination": {"mean": 4.549, "standard_error": 0.015}, "formation_energy_ev_per_atom": {"mean": -2.923, "standard_error": 0.007}, "r2scan_gap_ev": {"mean": 4.096, "standard_error": 0.11}, "hse06_gap_ev": {"mean": 5.187, "standard_error": 0.111}, "each_glass_density_g_per_cm3": [2.807, 2.726, 2.765, 2.813, 2.756, 2.707, 2.79, 2.739, 2.755, 2.779, 2.745, 2.784, 2.716, 2.77, 2.802, 2.731], "neighbours": {"Mg": {"O": {"number": 4.858, "distance_angstrom": 2.087}}, "Si": {"O": {"number": 4.0, "distance_angstrom": 1.637}}}, "small_cells": {"asked": 6, "relaxed": 6, "with_hse06": 6, "whose_relaxation_ended_early": 0, "with_crystalline_order": 0}, "run_times": ["a learned potential's quench at 7 K/ps in LAMMPS, 4 melts to a run, 4 runs (399 to 401 atoms): 5,017 to 5,104 s each on 4 vCPUs (AMD EPYC).", "a learned potential's quench of 6 small cells in LAMMPS (80 atoms): 193 s on 4 vCPUs (AMD EPYC).", "r²SCAN relaxation, 6 runs (78 to 80 atoms): 12 to 76 s each on 16 vCPUs (AMD EPYC, Intel Xeon).", "r²SCAN single point, 6 runs (78 to 80 atoms): 5 to 23 s each on 16 vCPUs (AMD EPYC, Intel Xeon).", "HSE06 single point, 6 runs (78 to 80 atoms): 12 to 49 s each on 16 vCPUs (AMD EPYC, Intel Xeon)."]}